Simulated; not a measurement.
{"series": "The hop of an interstitial Ar in crystals with a gap, at the charge 0", "what_changes": "the host", "about": "These values are gathered from the members' own records, and the series may have further members that aren't given here. A pair of members is compared in the methods that have both. The methods disagree on it if two put it in opposite orders, each by more than any stated margin, and it's otherwise too close to tell if one is within that margin. Signs are counted likewise. A percentage is null where the mean size is within the margin. Agreement between methods doesn't show that they're right.", "quantities": [{"quantity": "the migration volume, in Å³", "methods_and_checks": ["Plane-wave PAW DFT, from supercells' stresses, with each method on its own lattice. This kind missed its check against measurements. The main methods missed five measured migration volumes, all small, by 93% of their mean size on average. Only one was in a host with a gap, germanium, where r²SCAN has the right sign but over twice the size. No saddle's anisotropy was checked. A migration volume can depend on the supercell's size, mostly in oxides and Ge. In r²SCAN a larger supercell changed 13 of 77 migration volumes by over 10% and 0.5 Å³, with a median of 19% among those. Ten of them were among the 32 in oxides, and two among the five in Ge."], "members": [{"member": "3C-SiC", "note": "This volume depends on the supercell, as a larger one changed it by +0.7 Å³ in r²SCAN, or 7% of the host's volume per atom."}, {"member": "4H-SiC", "r²SCAN": 2.5, "PBEsol": 2.5}, {"member": "SiGe ordered as zinc blende", "r²SCAN": 1.7}, {"member": "anatase TiO2"}, {"member": "bixbyite In2O3"}, {"member": "bixbyite Sc2O3"}, {"member": "cuprite Cu2O", "note": "In PBEsol the saddle's structure lies level with the lowest form or below it, so there the hop's values are only differences between these two structures. This volume probably depends on the supercell."}, {"member": "diamond", "HSE06": 1.1, "PBEsol": 1.0}, {"member": "fluorite-type CaF2", "note": "The atom that moves most is F.", "PBEsol": 3.4}, {"member": "germanium", "r²SCAN": 2.8, "PBEsol": 2.8}, {"member": "hexagonal La2O3"}, {"member": "monoclinic HfO2"}, {"member": "monoclinic ZrO2"}, {"member": "orthorhombic Si2N2O"}, {"member": "polar Hf0.5Zr0.5O2 with its cations ordered"}, {"member": "polar orthorhombic HfO2"}, {"member": "quartz-type GeO2"}, {"member": "rhombohedral LaAlO3"}, {"member": "rock-salt MgO"}, {"member": "rutile GeO2"}, {"member": "rutile SnO2"}, {"member": "silicon"}, {"member": "wurtzite BeO", "note": "The atom that moves most is Be."}, {"member": "wurtzite GaN"}, {"member": "zinc-blende AlAs", "r²SCAN": 4.0, "HSE06": 4.1}, {"member": "zinc-blende BAs", "r²SCAN": 4.9, "HSE06": 4.5, "PBEsol": 4.4}, {"member": "zinc-blende BN", "note": "The atom that moves most is N.", "PBEsol": 0.9}, {"member": "zinc-blende CdTe", "r²SCAN": 5.4, "HSE06": 6.7, "PBEsol": 4.8}, {"member": "zinc-blende GaAs", "r²SCAN": 4.8, "HSE06": 4.9, "PBEsol": 4.9}, {"member": "zinc-blende GaP", "r²SCAN": 2.8, "PBEsol": 2.7}, {"member": "zinc-blende GaSb", "note": "The atom that moves most is Sb.", "r²SCAN": 8.8, "HSE06": 8.5}, {"member": "zinc-blende InP", "note": "The atom that moves most is P.", "r²SCAN": 5.3, "HSE06": 5.5, "PBEsol": 5.3}, {"member": "zinc-blende ZnSe", "HSE06": 0.0, "PBEsol": -1.1}, {"member": "zinc-blende ZnTe", "r²SCAN": 4.7, "HSE06": 5.2}, {"member": "β-Ga2O3"}, {"member": "β-Si3N4"}, {"member": "θ-Al2O3", "PBEsol": 0.0}]}]}